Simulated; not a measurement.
{"formula": "RaMnS3", "space_group": "P6_3/mmc", "property": "refractive index and optical absorption", "method": {"name": "r²SCAN by independent particles, moved to HSE06's gap, without excitons, local fields, phonons or spin–orbit coupling", "program": "dft", "known_error": "We have no test on magnets, and in our tests on 54 other crystals with direct gaps over 1.2 eV, it missed the refractive index measured below the gap by 3% on average."}, "notes": ["HSE06 can hold up moments and open a false gap in a compound that is really a metal, as many with one d electron or a mixed valence are.", "The onsets share the error of HSE06's gap. In our tests on 44 magnetic insulators of 3d metals, HSE06 missed the measured gap, mostly an edge of absorption, by 0.7 eV on average, and was usually too wide.", "The remaining notes are on the crystal's structure and ground state.", "Nearly all the compounds of Ra from which the hull is built are copies of like elements' compounds, so a missing competing phase is likelier than usual.", "r²SCAN can choose the wrong magnetic order, or give one to a crystal that really has none."], "caution": "Some of these results are doubtful; see the notes after them.", "values": {"refractive_index_at_long_wavelengths": 3.0, "electronic_permittivity": 9.01, "refractive_index_at_589_nm": 3.62, "refractive_index_at_589_nm_by_polarisation": {"across c": 3.23, "along c": 4.28}, "birefringence_at_long_wavelengths": 0.331, "birefringence_at_589_nm": 1.061, "abbe_number": null, "onset_of_direct_absorption_at_1_per_μm_eV": 1.3, "onset_above_band_gap_eV": 0.51, "onset_of_direct_absorption_at_10_per_μm_eV": 1.89, "direct_absorption_at_589_nm_per_μm": 16, "efficiency_of_an_ideal_solar_cell_0.5_μm_thick_by_direct_absorption_percent": 17.7}, "structure": {"cell": {"a": 6.83, "c": 5.768}, "sites": [["Ra", "2c", "1/3", "2/3", 0.25], ["Mn", "2a", 0, 0, 0], ["S", "6h", 0.8433, 0.6866, 0.25]], "relaxed_in": "r²SCAN", "starting_structure": "a guess, made by putting other elements into another crystal's structure, with its cell estimated from like compounds, by learned potentials and a fit to DFT's volumes"}, "ground_state": {"method": "r²SCAN", "program": "dft", "energy_above_hull_meV_per_atom": 0, "magnetic_order": "antiferromagnetic"}, "notes_on_the_results": {"notes": ["Every transition is moved up by 0.41 eV, which makes the least direct gap 0.78 eV, as in HSE06. That is also its band gap.", "The transition across r²SCAN's least direct gap is forbidden or nearly so: its Kane energy 2|p|²/m is under 0.01 eV. The first transition at that point whose mean Kane energy is 1 eV or more lies 1.83 eV higher.", "Direct absorption that is under 1 per μm, but can still matter in a thick piece, begins at the least direct gap of 0.78 eV.", "Some polarisation reaches 1 per μm at 1.15 eV, and at 1.39 eV all of them do, a spread of 0.23 eV. By axis, it is first reached at 1.34 eV across c and 1.15 eV along c.", "Up to 8 eV, the mean ε₂, smoothed by 0.1 eV, has peaks of 13 at 2.6 eV, 7.2 at 3.7 eV, 5.7 at 5.3 eV and 5.4 at 7.1 eV.", "Light of 589 nm lies above the direct gap, so the index there is the real part of a complex one, which we haven't tested and which can change fast with the wavelength. The mean index doesn't rise from 656 nm to 486, where it is 3.59 and 3.56, so it has no Abbe number.", "Sunlight (AM1.5G) offers 55.5 mA/cm² above the band gap of 0.78 eV, of which a film 500 nm thick on a mirror, with no reflection at its front, absorbs 39.0. With only the radiative loss of a perfect absorber with that gap, a film's efficiency would be 17.7%. That is as uncertain as the absorption near the edge.", "The shift exceeds the gap that it corrects, so the strength of the absorption near the edge is uncertain. Where that absorption is strong, the index is uncertain too, even at long wavelengths. In a magnet one shift for all transitions is crude, and those within an ion's own shell, which colour many such crystals, are missing.", "The order of its spins splits polarisations that the given structure makes alike, so the spread of the onsets is unsure, and the birefringence may owe something to that order.", "The remaining notes are on the crystal's structure and ground state.", "Without a U, the gap in r²SCAN of a compound with moments on an open d shell can be several times too narrow."]}, "run_times": {"this_property": ["HSE06 single point with band energies, 2 runs (20 atoms, 8 k-points, bands at 4 k-points, spin-polarised): 24 to 33 s each on 32 vCPUs (AMD EPYC).", "PBEsol+U single point, 6 runs (20 atoms, 8 k-points, spin-polarised): 16 to 34 s each on 4 vCPUs (Intel Xeon), summing to 2.3 min.", "PBEsol+U search for the lowest filling of the orbitals (20 atoms, 8 k-points, spin-polarised, light settings): 16 s on 4 vCPUs (Intel Xeon).", "r²SCAN single point with independent-particle optics, 2 runs (20 atoms, 80 k-points, spin-polarised): 25 s (1 k-point for the optics, 65 empty bands) and 16 min (127 empty bands, k·p interpolation between the k-points) on 16 vCPUs.", "Together these used 5.2 vCPU-hours."]}}